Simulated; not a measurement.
{"formula": "TiCuIn", "space_group": "P6_3/mmc", "property": "Bader charges", "method": {"name": "r²SCAN, with Bader's analysis of the density", "program": "our DFT code", "known_error": "In our tests on over 100 crystals, our DFT code's and VASP's mean charges of an element differed by 0.01 e in the median, and by about 0.3 e at most, in perchlorates, where our DFT code's match a calculation with all the electrons."}, "notes": ["A Bader charge is not an oxidation state: in a salt it's usually smaller, and in an alloy it also counts how the atoms share the space.", "Our own script averages the atoms' charges, and gives any maximum of the density on a bond between two like atoms of a non-metal or metalloid to those atoms.", "Electrons between the atoms, as in an electride, count as an atom's unless the density has a maximum there.", "The remaining notes are on the crystal's structure and ground state.", "r²SCAN can give a metal moments that are too large, or that the real one lacks, and can choose the wrong order."], "caution": "The crystal's structure or ground state is in some doubt; see the notes after the results.", "structure": {"cell": {"a": 4.439, "c": 5.863}, "sites": [["Ti", "2a", 0, 0, 0], ["Cu", "2c", "1/3", "2/3", 0.25], ["In", "2d", "1/3", "2/3", 0.75]], "relaxed_in": "r²SCAN", "starting_structure": "a calculated one from the Alexandria database"}, "values": {"mean_charges_e": {"Ti": 1.15, "Cu": -0.68, "In": -0.47}, "mean_basin_volumes_Å3": {"Ti": 12.4, "Cu": 16.5, "In": 21.2}}, "ground_state": {"method": "r²SCAN", "program": "our DFT code", "energy_above_hull_meV_per_atom": 58, "magnetic_order": "antiferromagnetic"}, "notes_on_the_results": {"notes": ["The remaining notes are on the crystal's structure and ground state.", "Another structure of this formula, one from OQMD in space group Cmcm, lies 15 meV per atom below the crystal."]}, "run_times": {"this_property": ["Our DFT code, r²SCAN single point with Bader charges (12 atoms, 648 k-points, spin-polarised): 84 s on 16 vCPUs (Intel Xeon)."]}}